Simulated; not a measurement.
{"formula": "Ag5InF8", "space_group": "C2/m", "property": "band gap", "method": {"name": "HSE06, without phonons or spin–orbit coupling, but for the values that name the coupling", "program": "dft", "known_error": "In our tests on 80 compounds of Cu or Ag, HSE06 missed the measured gap by 0.35 eV on average, and was usually too narrow."}, "structure": {"cell": {"a": 9.664, "b": 7.501, "c": 7.235, "beta": 123.35}, "sites": [["Ag", "2a", 0, 0, 0], ["Ag", "4e", 0.25, 0.25, 0], ["Ag", "4i", 0.3977, 0, 0.5967], ["In", "2c", 0, 0, 0.5], ["F", "4i", 0.2465, 0, 0.7699], ["F", "4i", 0.2899, 0, 0.2132], ["F", "8j", 0.0499, 0.1884, 0.332]], "relaxed_in": "r²SCAN", "starting_structure": "a calculated one from the Alexandria database"}, "values": {"band_gap_eV": 2.33, "gap_type": "direct", "valence_top_at": "Γ", "conduction_bottom_at": "Γ", "least_direct_gap_eV": 2.33, "band_gap_with_spin_orbit_eV": 2.25}, "ground_state": {"method": "r²SCAN", "program": "dft", "energy_above_hull_meV_per_atom": 42, "band_gap_eV": 0.9, "magnetic_order": "none"}, "notes_on_the_results": {"notes": ["The gap with spin–orbit coupling is HSE06's, less the 0.08 eV that the coupling takes from the gap in r²SCAN on this structure.", "The remaining notes are on the crystal's structure and ground state.", "Another structure of this formula, one built by analogy with a form of ErAg₅F₈, in space group I-4, lies 28 meV per atom below the crystal."]}, "run_times": {"this_property": ["HSE06 single point with band energies (14 atoms, 75 k-points, bands at 7 k-points): 45 s on 16 vCPUs (AMD EPYC).", "r²SCAN+SOC single point with band energies (14 atoms, 75 k-points, with a search for the band edges over many further k-points): 22 s on 16 vCPUs (AMD EPYC).", "Together these used 18 vCPU-minutes.", "Of these, the runs added for a study of the band edges with spin–orbit coupling (methods run: r²SCAN+SOC) used 5.9 vCPU-minutes.", "A calculation may also rest on runs that weren't added for it."]}}